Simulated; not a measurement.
{"formula": "SbO(AsO4)", "space_group": "P2_12_12_1", "property": "point defect", "of": {"defect": "Sb vacancy"}, "method": {"name": "r²SCAN supercell at one k-point, searched from several starting structures in PBEsol, corrected for its size, and set against HSE06's band edges", "program": "VASP 6.6.1, with our DFT code for the band edges and the permittivity, and pydefect 0.10.1 for the correction", "known_error": "This sort of defect wasn't checked systematically, but donors' levels deeper than 0.1 eV were 0.4 eV from measured ones on average, and anion vacancies' 0.6 eV; formation energies were 0.5 eV off for Schottky and Frenkel pairs, nearly all in halides, and a like calculation of neutral oxygen vacancies was 0.8 eV off."}, "notes": ["Charges from +3 to −5 were calculated, in a supercell of 56 atoms whose images lie 9.8 Å apart. There, at one mean-value k-point, away from Γ, VASP relaxed 86 defect structures with PBEsol, and then, with r²SCAN, the best at each charge that the defect held. A relaxation stops, often at its first step in the second functional, once it is predicted to gain under 4 meV more in the first or 8 meV in the second, and that gain is counted. One that runs out of steps may have up to 50 meV left. The size correction (after Kumagai and Oba) uses a static permittivity of 6.5 to 8.4 by axis.", "O₂ is taken as no richer than at 1000 K and 1 bar, and all else is at 0 K.", "The remaining notes are on the crystal's structure and ground state.", "The gap in r²SCAN is typically 20 to 30% too narrow, by our tests."], "caution": "Some of these results are doubtful; see the notes after them.", "structure": {"cell": {"a": 4.923, "b": 8.789, "c": 9.215}, "sites": [["Sb", "4a", 0.1171, 0.152, 0.3972], ["As", "4a", 0.1069, 0.5291, 0.7879], ["O", "4a", 0.0503, 0.5011, 0.9675], ["O", "4a", 0.0797, 0.8243, 0.0283], ["O", "4a", 0.1778, 0.6123, 0.2454], ["O", "4a", 0.1869, 0.0201, 0.8061], ["O", "4a", 0.2226, 0.706, 0.7494]], "relaxed_in": "r²SCAN", "starting_structure": "a calculated one from the Materials Project"}, "values": {"host_band_gap_eV": 3.97, "stable_charges": null, "transition_levels": [{"charges": "+3/+2", "above_valence_band_eV": 0.66, "below_conduction_band_eV": 3.31}, {"charges": "+2/+1", "above_valence_band_eV": 1.37, "below_conduction_band_eV": 2.6}, {"charges": "+1/0", "above_valence_band_eV": null, "below_conduction_band_eV": null}, {"charges": "0/-1", "above_valence_band_eV": null, "below_conduction_band_eV": null}, {"charges": "-1/-2", "above_valence_band_eV": null, "below_conduction_band_eV": null}, {"charges": "-2/-3", "above_valence_band_eV": 3.16, "below_conduction_band_eV": 0.8}], "formation_energy_with_fermi_level_at_valence_band_top_eV": {"+3": 4.85, "+2": 5.51, "+1": 6.88, "0": null, "-1": 11.51, "-2": 14.51, "-3": 17.67, "-4": 22.05, "-5": 26.53}, "formation_energy_with_fermi_level_in_mid_gap_eV": null, "growth_for_these_energies": {"favours_the_defect": "most", "chemical_potentials_from_elements_at_0_K_eV": {"Sb": -2.71}, "in_equilibrium_with": ["O₂ gas at 1000 K and 1 bar", "solid AsO₂ from the Materials Project"]}, "opposite_growth": {"chemical_potentials_from_elements_at_0_K_eV": {"Sb": -1.75}, "in_equilibrium_with": ["solid As₂O₃ from the Materials Project", "solid SbO₂ from the Materials Project"], "adds_to_formation_energy_eV": 0.96}, "unpaired_electrons": {"+3": 2, "+2": 1, "+1": 0, "0": 1, "-1": 0, "-2": 1, "-3": 0}}, "ground_state": {"method": "r²SCAN", "program": "our DFT code", "energy_above_hull_meV_per_atom": 0, "magnetic_order": "none"}, "notes_on_the_results": {"notes": ["Aligned by the mean electrostatic potential, HSE06's valence-band top lies 0.89 eV below r²SCAN's, and its conduction-band bottom 0.34 eV above r²SCAN's, whose gap is 2.74 eV with the supercell's settings. These values leave out spin–orbit coupling, which hardly changes the ground state's gap. Unless it is said below, a deep level stays put while those edges move, so its depth changes by that edge's shift.", "At a charge of −3, one O atom nearby moves 1.0 Å away from the site, and then has 1 Sb at 1.93 Å and 1 As at 1.93 Å, while 3 other O atoms move 0.6 to 1.0 Å, and two O have formed a bond of 1.43 Å. At a charge of −2, with one unpaired electron and 90% of the atoms' spin on two O, one O atom nearby moves 1.0 Å away from the site, and then has 1 As at 1.91 Å and 1 Sb at 1.93 Å, while 4 other O atoms move 0.5 to 0.9 Å, and two O have formed a bond of 1.44 Å. At a charge of −1, its 6 nearest O (at first 1.92 to 2.01 Å away) move by up to 0.3 Å inwards, and 4 atoms have between them formed 2 O–O bonds of 1.44 Å. At a charge of 0, with one unpaired electron and 92% of the atoms' spin on two O, its 6 nearest O (at first 1.92 to 2.01 Å away) move by up to 0.3 Å inwards, and 4 atoms have between them formed 2 O–O bonds of 1.44 Å. At a charge of +1, one O atom nearby moves 1.6 Å, and then has 2 O at 1.40 to 1.49 Å, while one other O atom moves 0.9 Å, and 5 atoms have between them formed 3 O–O bonds of 1.40 to 1.49 Å.", "The following capture's numbers are only for information, and aren't settled, since the energy of one of its two charges isn't. At a charge of 0 the defect can capture a hole from the valence-band top, which frees 2.09 eV. The atoms then move, by 9.5 amu^½ Å in mass-weighted distance, and give 1.64 eV to phonons, so the emission peaks at 0.45 eV. Of that relaxation, 0.36 eV is the correction for the cell's size, mostly for the ions' polarisation beyond it. The motion and its forces are only those within the cell. By the forces that set off that motion, the phonons' mean energy is 29 meV, and so the Huang–Rhys factor is 57. That makes the band 0.51 eV wide at half its height in the cold, and 0.72 eV at 300 K. The two states' parabolas cross 0.03 eV up, which is the classical barrier to capture without light. Any error in HSE06's gap passes into these energies.", "At a charge of −1 and −3 at least one starting structure didn't settle, or rearranged the whole cell, and is left out. At a charge of −3 or above, the vacancy's holes can bond the anions around it in many ways. So further starting structures brought those anions together, or moved one towards the empty site. The most promising new structures, if any, were also relaxed in r²SCAN, and count where it finds them clearly lower. A still lower one isn't ruled out.", "A separate search, for the crystal's neutral vacancies, which our DFT code relaxed from a learned potential's guesses, found this defect lower, with a formation energy at the valence-band top of 8.19 eV at a charge of 0. So which charges are stable isn't settled, nor is any level or energy that this undercuts.", "These numbers aren't settled, and are only for information. The charges that came out stable are +3, +2, +1, 0, −1, −2 and −3. With the Fermi level at the valence-band top, the formation energy came out at 8.98 eV at a charge of 0. Counted from the valence-band top, the runs put the level (+1/0) at 2.10 eV, the level (0/−1) at 2.53 eV and the level (−1/−2) at 3.00 eV. In mid-gap the formation energy came out at 8.87 eV.", "The size correction reaches 7.3 eV, so the energy at a charge of −2, −3, −4 and −5 is less sure. The level (+3/+2) lies inside r²SCAN's own valence band, and would leave the gap if it moved with that edge to HSE06's. By this method, the last hole at a charge of +3 is bound hardly more deeply, if at all, than one that traps itself in the perfect crystal, which gains 0.86 eV with its self-interaction avoided. So it may belong or pass to the host, and that charge may not be stable. The charge −2 is stable by only 0.08 eV, which is within this method's error, so it may not be stable at all. Its structure at a charge of +3 and +2 isn't described here, and may differ by bonds that are broken or made. Only the nearest neighbours are listed, so longer bonds may be left out. HSE06 often makes so wide a gap too narrow, by a few tenths of an eV or, in the widest, by over 2 eV, so levels may lie further from one edge or both than is given, and one just inside the true gap may be missed. The edges' error also passes into the formation energies of charged states, and of those with a shallow or localised carrier.", "The remaining notes are on the crystal's structure and ground state.", "Only estimates put some other structures of this formula higher, so one may still be lower. They rest partly on a stored DFT result in our DFT code's r²SCAN+rVV10, shifted by a fit to the scale of our DFT code's r²SCAN, and partly on a structure that a learned potential relaxed, and DFT didn't."]}, "run_times": {"this_property": ["Our DFT code, r²SCAN single point (28 atoms, 24 k-points): 16 s on 4 vCPUs (AMD EPYC).", "Our DFT code, HSE06 single point with band energies (28 atoms, 45 k-points, bands at 1 k-point): 3.5 min on 16 vCPUs (AMD EPYC).", "Our DFT code, r²SCAN single point with band energies (28 atoms, 54 k-points, bands at 4 k-points): 37 s on 4 vCPUs (AMD EPYC).", "Our DFT code, r²SCAN DFPT Γ-point phonons, permittivity and Born charges with their ground state (28 atoms, 54 k-points, further k-points of its own for the field's response): 2.5 min on 16 vCPUs (AMD EPYC).", "pydefect, finite-size charge corrections, 103 runs: 2 to 3 s each on 4 vCPUs, summing to 4.0 min.", "Its runs, timed or not, include those on the perfect crystal, and any on an element, but not those behind its hull of competing phases."]}}